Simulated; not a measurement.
{"formula": "C17H17NO", "space_group": "P2_1", "property": "band gap under pressure", "method": {"name": "r²SCAN+rVV10, from cells of slightly less and more volume with the shape and atoms relaxed, at 0 K", "program": "dft", "known_error": "In our tests of r²SCAN on nine mostly stiff crystals without moments, the gap's dE/d ln V was on average 1.0 eV from the measured one and its dE/dP 7 meV per GPa, though a soft crystal's error per GPa can be many times that."}, "notes": ["Its molecules, chains or layers are only weakly bound to one another, so the modulus, and any slope per GPa, is rough.", "The remaining notes are on the crystal's structure and ground state.", "In a crystal of molecules, the gap in r²SCAN+rVV10 was typically 35 to 45% narrower than by G₀W₀ in our tests."], "values": {"gap_slope_with_pressure_meV_per_GPa": null, "gap_slope_with_log_volume_eV": null, "least_direct_gap_slope_with_log_volume_eV": 1.65, "hydrostatic_bulk_modulus_GPa": 12.3}, "structure": {"cell": {"a": 7.26, "b": 4.755, "c": 18.765, "beta": 90.58}, "sites": [["C", "2a", -0.0091, 0, 0.1811], ["C", "2a", 0.0203, 0.1675, 0.9173], ["C", "2a", 0.0484, 0.2328, 0.3589], ["C", "2a", 0.103, 0.6377, 0.7567], ["C", "2a", 0.1019, 0.3005, 0.8585], ["C", "2a", 0.1195, 0.1026, 0.4245], ["C", "2a", 0.1552, 0.7367, 0.0632], ["C", "2a", 0.173, 0.0775, 0.1615], ["C", "2a", 0.2183, 0.2506, 0.4727], ["C", "2a", 0.2547, 0.9451, 0.1011], ["C", "2a", 0.2745, 0.2865, 0.1984], ["C", "2a", 0.2901, 0.1362, 0.538], ["C", "2a", 0.3972, 0.2831, 0.5835], ["C", "2a", 0.4332, 0.0272, 0.0801], ["C", "2a", 0.4471, 0.3626, 0.1762], ["C", "2a", 0.4736, 0.173, 0.6516], ["C", "2a", 0.4727, 0.7329, 0.8833], ["H", "2a", -0.0186, 0.8415, 0.3226], ["H", "2a", 0.0908, 0.8665, 0.7593], ["H", "2a", 0.0955, 0.0094, 0.9472], ["H", "2a", 0.0906, 0.8809, 0.4324], ["H", "2a", 0.2199, 0.6307, 0.0187], ["H", "2a", 0.2499, 0.586, 0.7593], ["H", "2a", 0.2422, 0.2475, 0.8444], ["H", "2a", 0.2143, 0.3931, 0.2437], ["H", "2a", 0.2468, 0.4709, 0.4616], ["H", "2a", 0.2534, 0.92, 0.5508], ["H", "2a", 0.3356, 0.7939, 0.8997], ["H", "2a", 0.3755, 0.6632, 0.3494], ["H", "2a", 0.4333, 0.4982, 0.5695], ["H", "2a", 0.421, -0.0372, 0.6634], ["H", "2a", 0.4396, 0.3137, 0.6958], ["H", "2a", 0.4944, 0.9236, 0.0344], ["H", "2a", 0.479, 1.0269, 0.7956], ["O", "2a", 0.0578, 0.4902, 0.3474], ["N", "2a", -0.0277, 0.0513, 0.3117]], "relaxed_in": "r²SCAN+rVV10", "starting_structure": "a measured one from the Crystallography Open Database"}, "ground_state": {"method": "r²SCAN+rVV10", "program": "dft", "energy_above_hull_meV_per_atom": 154, "band_gap_eV": 3.01, "magnetic_order": "none"}, "notes_on_the_results": {"notes": ["With 2% less and more volume (steps of 0.02 in ln V), and the shape and atoms relaxed, the pressure changes by +0.27 and −0.22 GPa, which is a bulk modulus of 12.3 GPa. Each 1% of volume changes a by 0.34%, b by 0.28% and c by 0.38%, and the angles too.", "The r²SCAN+rVV10 gap changes by −43 meV when squeezed and by +35 meV when stretched. Those make no single slope, as the bottom of the conduction bands moves to another k-point when squeezed. The squeezed side alone gives a dE/d ln V of 2.17 eV and the stretched side 1.75, and neither counts as a result.", "The least direct gap changes by −34 meV when squeezed and by +32 meV when stretched, so its dE/d ln V is 1.65 eV and its dE/dP is −134.1 meV per GPa.", "The remaining notes are on the crystal's structure and ground state.", "Its volume ends 7% smaller than in the measured structure from which it began. The calculation leaves out thermal and zero-point expansion."]}, "run_times": {"this_property": ["r²SCAN+rVV10 relaxation in a fixed cell, 9 runs (72 atoms, 70 k-points): from 37 s (5 steps) to 5.7 min (11 steps) on 16 vCPUs, summing to 24 min.", "r²SCAN+rVV10 single point with band energies, 3 runs (72 atoms, 16 k-points, bands at 37 k-points): 25 to 36 s each on 16 vCPUs (Intel Xeon), summing to 87 s.", "Together these used 6.9 vCPU-hours."]}}